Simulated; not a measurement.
{"formula": "Pa2OF8", "space_group": "C2/m", "property": "orbital make-up of the electronic states", "method": {"name": "r²SCAN, with Löwdin's projections of the states", "program": "our DFT code", "known_error": "In our tests on 61 crystals, our DFT code and VASP agreed within 0.05 eV on a centre and 1 point on a share nine times in ten, but another choice of orbitals often changes a share by 10 to 60% of itself, and typically moves a centre by 0.1 eV, or by 0.3 for an early metal's d and 0.7 for a metal's p."}, "notes": ["Our DFT code projects the states on free atoms' orbitals, made orthogonal by Löwdin's method, and our own script averages over energy, so counts and shares are approximate.", "A shell's centre is the mean energy of the middle 80% of its filled states, over all its element's atoms, and its marks are the means around their 10% and 90% points. Its count includes its share of the bonds, so a formally empty shell has one too.", "What a shell has below the lowest energy that is counted, as in the 2s bands of N, O and F, is left out, so its count can be short.", "Energies are from the valence-band top, and states are counted down to −12 eV. A shell may have gaps between its marks, so its centre is a mean and needn't be a level. Weight in a distant band can pull a mark far out, and the centre too.", "In reality the 5f states of Pa are much changed by spin–orbit coupling and by correlation, which are left out, so their figures are only a rough guide.", "The shares of the highest filled and the lowest empty state are means over any states that are degenerate with them. Those within 0.3 eV can differ, since a flatter band nearby can outweigh that state.", "The rest of the states lies in shells that aren't named, such as most elements' outer s, or in no orbital, as between the atoms. Most metals' empty p shells aren't projected on, so their neighbours' counts and shares take in part of that weight.", "The d shell of Pa is wide enough to take in part of the neighbours' states, so its weight in the filled states can be too high.", "The remaining notes are on the crystal's structure and ground state.", "Few compounds of Pa have been made, so a missing competing phase is likelier than usual.", "Where empty 5f levels set the gap, that in r²SCAN can be far narrower than a hybrid functional's, and we haven't tested it against measurement.", "With spin–orbit coupling a gap in r²SCAN is usually too narrow, so it needn't be nearer the real one than the gap without."], "values": {"filled_shells": {"Pa 6d": {"electrons_per_atom": 1.3, "centre_eV": -3.28, "lower_mark_eV": -4.1, "upper_mark_eV": -1.4}, "Pa 5f": {"electrons_per_atom": 1.3, "centre_eV": -1.9, "lower_mark_eV": -3.4, "upper_mark_eV": -0.3}, "O 2p": {"electrons_per_atom": 4.4, "centre_eV": -0.92, "lower_mark_eV": -3.2, "upper_mark_eV": -0.1}, "F 2p": {"electrons_per_atom": 5.4, "centre_eV": -2.26, "lower_mark_eV": -3.8, "upper_mark_eV": -1.1}}, "shares_within_0.3_eV_of_the_valence_band_top_percent": {"O 2p": 41, "F 2p": 35, "Pa 5f": 13, "Pa 6d": 2, "the rest": 8}, "shares_within_0.3_eV_of_the_conduction_band_bottom_percent": {"Pa 5f": 95, "F 2p": 3, "Pa 6d": 1, "the rest": 1}, "shares_of_the_highest_filled_state_percent": {"O 2p": 57, "F 2p": 35, "Pa 5f": 3, "Pa 6d": 2, "the rest": 2}, "shares_of_the_lowest_empty_state_percent": {"Pa 5f": 99}}, "structure": {"cell": {"a": 9.861, "b": 7.646, "c": 4.488, "beta": 92.43}, "sites": [["Pa", "4i", 0.2097, 0, 0.0524], ["O", "2a", 0, 0, 0], ["F", "4i", 0.1626, 0, 0.5455], ["F", "4i", 0.3968, 0, 0.2524], ["F", "8j", 0.1712, 0.2781, 0.1933]], "relaxed_in": "r²SCAN", "starting_structure": "a calculated one from the Alexandria database"}, "ground_state": {"method": "r²SCAN", "program": "our DFT code", "energy_above_hull_meV_per_atom": 24, "magnetic_order": "none"}, "run_times": {"this_property": ["Our DFT code, r²SCAN single point with density of states (11 atoms, 96 k-points, 1,053-point k-mesh for the density of states): 10 s on 16 vCPUs (AMD EPYC)."]}}